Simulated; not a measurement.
{"formula": "NaClO3", "space_group": "P2_13", "property": "the elastic constants, and the bulk, shear and Young's moduli", "method": {"name": "small strains, starting from the crystal as relaxed in rVV10", "program": "VASP 6.6.1", "run_in": "rVV10", "as_run": ["VASP strained the relaxed crystal, in rVV10."], "in_general": "The cell is strained slightly along each independent direction, its atoms are relaxed, and the elastic constants are read from the stresses, in the ground state's own method and magnetic order. The moduli are Hill's means for a dense polycrystal at 0 K. They say how a perfect crystal gives at first, and nothing of when it yields or breaks. Our DFT code, VASP or ABINIT gives the forces and stresses, and our own scripts fit the constants to them. Outside our DFT code they also relax the atoms, and they correct VASP's stress for its cutoff."}, "notes": ["VASP strained the relaxed crystal, in rVV10."], "structure": {"cell": {"a": 6.543}, "sites": [["Na", "4a", 0.0695, 0.0695, 0.0695], ["Cl", "4a", 0.4149, 0.4149, 0.4149], ["O", "12b", 0.0041, 0.2023, 0.4044]], "relaxed_in": "rVV10", "starting_structure": "a measured one from the Crystallography Open Database"}, "values": {"bulk_modulus_in_GPa": 33, "shear_modulus_in_GPa": 16, "Young's_modulus_in_GPa": 42}, "notes_on_the_results": {"notes": ["Elastic constants in GPa (atoms relaxed under strains of about 1%): C₁₁ = 63.0, C₁₂ = 18.6, C₄₄ = 13.5.", "A polycrystal, by Hill's mean: bulk modulus 33.4 GPa, shear modulus 16.5 GPa, Young's modulus 42.4 GPa, Poisson's ratio 0.29."]}, "run_times": {"this_calculation": ["The learned potential PET-OMat, finite-difference Hessian to precondition DFT's relaxation, 3 runs (20 atoms): 9 to 14 s each on 4 vCPUs (Intel Xeon), summing to 36 s.", "VASP, rVV10 relaxation in a fixed cell for the elastic constants, 3 runs (20 atoms, 5×5×5 k-mesh): from 55 s (2 steps) to 4.5 min (3 steps) on 32 vCPUs, summing to 9.1 min.", "Together these used 4.9 vCPU-hours."]}}